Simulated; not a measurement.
{"material": "LaIn3", "space_group": "Pm-3m (221)", "method": "Plane-wave PAW DFT in our DFT code, on a perfect, fully ordered crystal, which may really be disordered, or stable only at another pressure or temperature. The main method, r²SCAN, relaxed it at 0 K within its space group, and searched its primitive cell for a lower electronic or magnetic state. Its Fermi surface is in r²SCAN, PBEsol, LAK (the meta-GGA of Lebeda, Aschebrock and Kümmel), HSE06 and r²SCAN with spin–orbit coupling, all from that structure and any moments, with no further search. Spin–orbit coupling is left out unless it's named. The interpolated bands were cut into sheets at a row of energies, for a thermal mean at 295 K, and Chambers's formula was summed over the electrons' semiclassical orbits on them, without magnetic breakdown. Except in any section on phonons, the scattering isn't calculated. Every state is assumed to have either the same mean free path λ or the same relaxation time, whose size then cancels from the weak-field Hall coefficient. In r²SCAN, PBEsol, LAK, HSE06 and r²SCAN with spin–orbit coupling the sheets are the program's coarser ones, since the run with the usual ones failed. The Hall tensors for assumed scattering in r²SCAN, PBEsol, LAK, HSE06 and r²SCAN with spin–orbit coupling, at 295 K, and any bands' parts of them, come instead from further runs, in which our own code summed the weak-field limit of Chambers's formula over the sheets' triangles, with no orbits. Those sheets were cut at the usual accuracy, though in HSE06 without the program's optional refinement.", "definitions": "The Hall tensor R is that of E = (R B) × J, and is negative for electrons. Its mean is a third of its trace. The Hall density is 1/|eR|, from that mean, and counts the carriers only for a single round pocket. ρλ is the resistivity times an equal path, and its mean is that of the mean conductivity. The Hall mobility is the size of the mean R over the mean resistivity, so in an anisotropic metal it mixes directions. It's left out where the anisotropy is extreme, or puts it above the mobility for every choice of axes. The ballistic conductance is per area of the named plane. x lies along a, y in the plane of a and b, and z at right angles to both.", "tests": "Our tests, as shares of a Hall tensor's largest component (or of 0.5e-10 m³/C, if that is more), for assumed scattering: in the main method, finer meshes and sheets moved about 4,000 metals' tensors at 0 K by a median 0.3%, about one in 100 by over 10%, and the worst by 56%. Our own sum over the triangles stands in for the orbits where the usual sheets failed, where ρλ differs over tenfold between directions, or where the tensors at 0 and 295 K lie very far apart. In PBEsol, VASP with BoltzTraP2 repeated 131 cells of up to 8 atoms within a median 2.5% for equal paths and 5% for equal times, though a tenth were over about 20% off, and the worst 73%. The finer settings moved the mean transverse magnetoresistance at 100 T nm by a median 0.3% of itself and up to 20%, where it's over 0.001%. HSE06's k-mesh is twice as coarse as the others', and neither it nor the phonons' meshes were tested.", "lab_check": "Our Hall coefficients missed their lab check, which was fixed beforehand for equal paths. In 15 nonmagnetic compounds at room temperature, two of them silicides and none an aluminide, the main method's differed from the measured ones by a median 59%, with one sign wrong, and 5 of 14 elements' signs were wrong too. For equal times the compounds' differed by 57%, with no sign wrong. With the phonons' own scattering they differed by 39%, with no sign wrong, in the 14 that gave a value. Most of the measurements are of films or were read off figures, and three doubtful ones were left out. Other studies of three of our worst misses, which we looked for only afterwards, differ from those used by up to tenfold and lie nearer to ours, so these figures may overstate our errors up to twofold.", "series": ["Crystals in Pm-3m with 3 In and 1 X in the primitive cell: Hall coefficients", "Crystals in Pm-3m with 1 La and 3 X in the primitive cell: Hall coefficients"], "doubts": ["Some of these results are doubtful; see the notes after them."], "with_the_phonons'_scattering": {"method": "The linearised Boltzmann equation was solved at 295 K, at each functional's own 0 K lattice and without spin–orbit coupling, with harmonic phonons and their couplings from density-functional perturbation theory. It leaves out thermal expansion, anharmonicity, defects and all other scattering. The mean free path is ρλ over the resistivity, averaged over three axes.", "by_method": {"r²SCAN": {"Hall_coefficient_1e-10_m3_C": -2.92, "resistivity_uohm_cm": 18.1, "mean_free_path_nm": 6.81, "Hall_mobility_cm2_V_s": 16.0, "cell_lengths_A": [4.769, 4.769, 4.769]}, "PBEsol": {"Hall_coefficient_1e-10_m3_C": -2.58, "resistivity_uohm_cm": 16.1, "mean_free_path_nm": 7.5, "Hall_mobility_cm2_V_s": 16.0, "cell_lengths_A": [4.706, 4.706, 4.706]}, "RPBE": {"Hall_coefficient_1e-10_m3_C": -2.65, "resistivity_uohm_cm": 19.7, "mean_free_path_nm": 6.57, "Hall_mobility_cm2_V_s": 13.0, "cell_lengths_A": [4.855, 4.855, 4.855]}}, "the_resistivity's_lab_check": "This method missed its lab check. At room temperature the main method differed from the measured phonon-limited resistivities of 10 compounds by a factor of 1.6 on average (7 too low). Studies of one compound can differ by 70%. It differed from 16 less certain values, most of which include defects' resistance, by a factor of 1.9 on average (15 too low)."}, "Hall_coefficient_at_295_K_for_assumed_scattering_1e-10_m3_C": {"r²SCAN": {"equal_mean_free_paths": 0.249, "equal_relaxation_times": -3.26}, "PBEsol": {"equal_mean_free_paths": 0.968, "equal_relaxation_times": -3.03}, "LAK": {"equal_mean_free_paths": -0.642, "equal_relaxation_times": -3.48}, "HSE06": {"equal_mean_free_paths": 0.059, "equal_relaxation_times": -3.29}, "r²SCAN with spin–orbit coupling": {"equal_mean_free_paths": 0.503, "equal_relaxation_times": -3.41}}, "its_mean_for_equal_paths": {"sign": "The methods disagree on its sign.", "range_across_methods_1e-10_m3_C": 1.61, "as_percent_of_their_mean_size": 330.0, "equal_times_give_the_opposite_sign_in": ["r²SCAN", "PBEsol", "HSE06", "r²SCAN with spin–orbit coupling"]}, "from_that_mean": {"LAK": {"sign": "as of electrons", "Hall_density_1e22_per_cm3": 9.72, "Hall_density_per_atom": 2.63, "Hall_mobility_for_each_nm_of_path_cm2_V_s": 0.518}}, "by_band_in_r²SCAN_for_equal_paths": {"about": "The bands near the Fermi level, upwards in energy, but for those with next to no part. Two that a screw axis sticks together on a face of the zone count as one.", "bands": [{"percent_of_the_conductivity": 78.2, "part_of_the_mean_Hall_coefficient_1e-10_m3_C": 1.4}, {"percent_of_the_conductivity": 21.8, "part_of_the_mean_Hall_coefficient_1e-10_m3_C": -1.15}]}, "magnetoresistance": {"about": "The rise of the resistivity in a field, in % and to no finer than 0.001, for equal paths. It depends only on the field times the path. A mean is over fields and currents along x, y and z. These values have no lab check.", "transverse_mean": {"r²SCAN": {"100 T nm": 2.0, "1000 T nm": 42.0}, "PBEsol": {"100 T nm": 2.3, "1000 T nm": 46.0}, "LAK": {"100 T nm": 1.7, "1000 T nm": 39.0}, "HSE06": {"100 T nm": 2.0, "1000 T nm": 42.0}, "r²SCAN with spin–orbit coupling": {"100 T nm": 2.0, "1000 T nm": 43.0}}, "longitudinal_mean": {"r²SCAN": {"100 T nm": 1.5, "1000 T nm": 25.0}, "PBEsol": {"100 T nm": 1.6, "1000 T nm": 26.0}, "LAK": {"100 T nm": 1.3, "1000 T nm": 24.0}, "HSE06": {"100 T nm": 1.5, "1000 T nm": 25.0}, "r²SCAN with spin–orbit coupling": {"100 T nm": 1.3, "1000 T nm": 24.0}}}, "Fermi_surface": {"r²SCAN": {"rho_lambda_1e-16_ohm_m2": 12.3, "mean_speed_1e5_m_s": 8.69, "ballistic_conductance_1e15_S_m2": {"(001)": 0.605, "(110)": 0.609, "(111)": 0.596}}, "PBEsol": {"rho_lambda_1e-16_ohm_m2": 12.4, "mean_speed_1e5_m_s": 8.03, "ballistic_conductance_1e15_S_m2": {"(001)": 0.6, "(110)": 0.603, "(111)": 0.591}}, "LAK": {"rho_lambda_1e-16_ohm_m2": 12.4, "mean_speed_1e5_m_s": 8.99, "ballistic_conductance_1e15_S_m2": {"(001)": 0.602, "(110)": 0.606, "(111)": 0.592}}, "HSE06": {"rho_lambda_1e-16_ohm_m2": 12.5, "mean_speed_1e5_m_s": 9.73, "ballistic_conductance_1e15_S_m2": {"(001)": 0.599, "(110)": 0.602, "(111)": 0.588}}, "r²SCAN with spin–orbit coupling": {"rho_lambda_1e-16_ohm_m2": 12.6, "mean_speed_1e5_m_s": 8.48, "ballistic_conductance_1e15_S_m2": {"(001)": 0.592, "(110)": 0.596, "(111)": 0.583}}}, "at_0_K": {"Hall_coefficient_1e-10_m3_C": {"r²SCAN": {"equal_mean_free_paths": 0.593, "equal_relaxation_times": -3.23}}, "largest_change_of_a_component_with_finer_meshes_and_sheets_in_r²SCAN": {"equal_mean_free_paths": {"1e-10_m3_C": 0.004, "percent_of_the_largest_component": 0.6}, "equal_relaxation_times": {"1e-10_m3_C": 0.004, "percent_of_the_largest_component": 0.1}}}, "copper_calculated_likewise": {"Hall_coefficient_at_295_K_1e-10_m3_C": {"with_the_phonons'_scattering": {"r²SCAN": -0.399, "PBEsol": -0.389, "RPBE": -0.477}, "equal_mean_free_paths": {"r²SCAN": -0.357, "PBEsol": -0.358, "LAK": -0.35, "HSE06": -0.375}, "equal_relaxation_times": {"r²SCAN": -0.452, "PBEsol": -0.453, "LAK": -0.444, "HSE06": -0.472}}, "transverse_magnetoresistance_at_100_T_nm_percent": {"r²SCAN": 0.027, "PBEsol": 0.027, "LAK": 0.027, "HSE06": 0.028}}, "structure_in_r²SCAN": {"conventional_cell": {"lengths_A": [4.7689, 4.7689, 4.7689], "angles_deg": [90.0, 90.0, 90.0]}, "primitive_vectors_A": [[4.7689, 0.0, 0.0], [0.0, 4.7689, 0.0], [0.0, 0.0, 4.7689]], "fractional_sites": [["La", 0.0, 0.0, 0.0], ["In", 0.0, 0.5, 0.5], ["In", 0.5, 0.0, 0.5], ["In", 0.5, 0.5, 0.0]]}, "notes_on_the_results": {"doubts": ["The mean Hall coefficient's sign depends on the scattering: r²SCAN's for equal paths is the opposite of that for equal times and the phonons' own scattering in r²SCAN, PBEsol and RPBE, and so may be wrong.", "In r²SCAN its bands' parts of the mean Hall coefficient for equal paths nearly cancel, so unequal scattering could change even its sign.", "In r²SCAN, LAK, HSE06 and r²SCAN with spin–orbit coupling the Hall tensor's terms change sharply with energy, which our row of energies may not resolve, so at 295 K it may be 10% off or more."]}, "run_times": ["r²SCAN relaxation of the crystal, with a search for lower electronic states, in our DFT code (4 atoms): 22 s on 32 vCPUs (Intel Xeon).", "r²SCAN Fermi sheets at 295 K, with their orbits in a magnetic field, in our DFT code, in which at least one calculation stopped for want of memory: 20 s on 16 vCPUs (AMD EPYC).", "r²SCAN Fermi sheets at 295 K, with their orbits in a magnetic field, in our DFT code (4 atoms): 36 s on 16 vCPUs (AMD EPYC).", "r²SCAN Fermi sheets at 0 K, with their orbits in a magnetic field, in our DFT code, 2 runs (4 atoms): 23 to 44 s each on 16 vCPUs (Intel Xeon).", "PBEsol Fermi sheets at 295 K, with their orbits in a magnetic field, in our DFT code, in which at least one calculation stopped for want of memory: 14 s on 16 vCPUs (AMD EPYC).", "PBEsol Fermi sheets at 295 K, with their orbits in a magnetic field, in our DFT code (4 atoms): 64 s on 16 vCPUs (Intel Xeon).", "LAK Fermi sheets at 295 K, with their orbits in a magnetic field, in our DFT code, in which at least one calculation stopped for want of memory: 34 s on 16 vCPUs (Intel Xeon).", "LAK Fermi sheets at 295 K, with their orbits in a magnetic field, in our DFT code (4 atoms): 32 s on 16 vCPUs (Intel Xeon).", "HSE06 Fermi sheets at 295 K, with their orbits in a magnetic field, in our DFT code, in which at least one calculation stopped for want of memory: 27 s on 16 vCPUs (AMD EPYC).", "HSE06 Fermi sheets at 295 K, with their orbits in a magnetic field, in our DFT code (4 atoms): 76 s on 16 vCPUs (Intel Xeon).", "r²SCAN with spin–orbit coupling Fermi sheets at 295 K, with their orbits in a magnetic field, in our DFT code, in which at least one calculation stopped for want of memory: 74 s on 16 vCPUs (Intel Xeon).", "r²SCAN with spin–orbit coupling Fermi sheets at 295 K, with their orbits in a magnetic field, in our DFT code (4 atoms): 37 s on 16 vCPUs (Intel Xeon).", "r²SCAN phonons and their Hall coefficient, in our DFT code (4 atoms): 207 s on 32 vCPUs (Intel Xeon).", "PBEsol relaxation of the crystal, with a search for lower electronic states, in our DFT code (4 atoms): 20 s on 32 vCPUs (AMD EPYC).", "PBEsol phonons and their Hall coefficient, in our DFT code (4 atoms): 94 s on 32 vCPUs (AMD EPYC).", "RPBE relaxation of the crystal, with a search for lower electronic states, in our DFT code (4 atoms): 15 s on 32 vCPUs (AMD EPYC).", "RPBE phonons and their Hall coefficient, in our DFT code (4 atoms): 232 s on 32 vCPUs (Intel Xeon).", "r²SCAN Fermi sheets at 295 K, for the sum over their triangles, in our DFT code (4 atoms): 193 s on 16 vCPUs (AMD EPYC).", "PBEsol Fermi sheets at 295 K, for the sum over their triangles, in our DFT code, 2 runs (4 atoms): 25 to 116 s each on 16 vCPUs (Intel Xeon).", "LAK Fermi sheets at 295 K, for the sum over their triangles, in our DFT code, 2 runs (4 atoms): 14 to 76 s each on 16 vCPUs (AMD EPYC).", "HSE06 Fermi sheets at 295 K, for the sum over their triangles, in our DFT code (4 atoms): 39 s on 16 vCPUs (Intel Xeon).", "r²SCAN with spin–orbit coupling Fermi sheets at 295 K, for the sum over their triangles, in our DFT code, 2 runs (4 atoms): 40 to 566 s each on 16 vCPUs (AMD EPYC, Intel Xeon)."]}